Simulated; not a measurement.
{"material": "amorphous As₃₀Sb₂₄Te₂₆Se₂₀", "nominal_atomic_percent": {"As": 30.0, "Sb": 24.0, "Se": 20.0, "Te": 26.0}, "how_its_cells_were_made": "A learned potential (a NEP) cooled 6 melts of about 100 atoms (starting temperature 1200 K) at 0.7 K/ps, under 0.3 GPa, and another, PET-MAD, annealed them. VASP, in r²SCAN+rVV10 without spin, then relaxed each glass's atoms and volume at 0 K. The melts were cooled under a load, which was chosen to bring six trial glasses near their measured densities. So fast a quench leaves more disorder than a real glass has, and the composition may really crystallise or unmix.", "cells": 6, "density": {"method": "The volume that VASP's r²SCAN+rVV10 gave after the learned potential's quench.", "known_error": "It was about 4% under the measured density in 32 chalcogenide glasses and films.", "g_per_cm3": 5.35}, "thermal_conductivity": {"method": "Calculated by the harmonic theory of Allen and Feldman, in r²SCAN+rVV10 without spin, by our plane-wave PAW DFT code. That relaxed each cell's atoms again at its volume, to 0.003 eV/Å, and found its force constants by perturbation theory, at 300 eV and Γ. They were interpolated to 4×4×4 wavevectors, with the long-ranged forces of the Born charges. Those forces are left out in cell 1, where the filled and empty levels at that k-point, which may be a defect's, lie within 0.5 eV, and the levels there are smeared by 0.05 eV. A mode's diffusivity sums its couplings to the others by the heat flux, and we gave that sum's delta function a Gaussian's standard deviation of 0.32 to 0.33 meV, which is four spacings of the lower half of the modes. The modes have Bose–Einstein statistics, and the structure is frozen at every temperature. Anharmonicity, the long free paths of sound waves, any electrons' heat and a film's interfaces are left out.", "known_error": "It usually reads low, and it failed its check on changes. For about 35 chalcogenide glasses and films at room temperature, it gave a median of about 0.75 of the measured value, and 0.6 to 1.15 for eight in ten. Most bulk selenides read about 0.7, as did Ge₂Sb₂Te₅, the best-measured film, while one laboratory's films and two Te-rich glasses mostly read high. It followed the changes among bulk Ge–Ga–Se glasses, but among like tellurides it did worse than assuming none. Other temperatures are unchecked, and many such glasses soften or crystallise below 600 K.", "numerical_tests": "In tests on about ten chalcogenide cells, another k-point moved the value at 300 K by up to 4%, and the recommended 500 eV by about 1% at most. Leaving out the Born charges' forces lowered it by 2 to 6%. VASP's force constants, with our own sum, gave 7% more in one cell. Twice the atoms moved GeSe₂'s by −1 ± 3%.", "cautions": ["Some of these results are doubtful; see the notes after them."], "at_300_k_w_per_m_k": 0.153, "its_standard_error_over_the_cells": 0.005, "by_cell_at_300_k_w_per_m_k": {"1": 0.144, "2": 0.139, "3": 0.159, "4": 0.165, "5": 0.143, "6": 0.165}, "thermal_diffusivity_at_300_k_mm2_per_s": 0.119, "by_temperature_w_per_m_k": {"100 K": 0.142, "150 K": 0.148, "200 K": 0.151, "250 K": 0.152, "300 K": 0.153, "400 K": 0.153, "500 K": 0.154, "600 K": 0.154}, "notes_on_the_results": {"cautions": ["In cell 4, some interpolated modes away from Γ are imaginary, and are left out.", "In cell 4, halving or doubling the Gaussian changes the value at 100 K by 11%."]}}, "minimum_thermal_conductivity": {"method": "Cahill and Pohl's formula, for comparison, with the speeds of sound from Voigt's averages of VASP's r²SCAN+rVV10 elastic constants. For those a learned potential proposed how the ions follow a strain.", "known_error": "It reads high. For about 35 chalcogenides, the value at 300 K was a median 1.3 times the measured one, and 1.1 to 2.1 for eight in ten. Such cells' Young's moduli average about 14% under the measured ones, so the speeds are probably a little low.", "longitudinal_and_transverse_speeds_km_per_s": [2.27, 1.22], "at_300_k_w_per_m_k": 0.26, "at_high_temperature_w_per_m_k": 0.26}, "thermodynamics": {"method": "Our harmonic sums over the same r²SCAN+rVV10 modes of our DFT code, at constant volume.", "known_error": "They weren't checked against measurements. They leave out anharmonicity, expansion, the glass transition and the configurational entropy.", "heat_capacity_j_per_g_k": {"100 K": 0.191, "150 K": 0.218, "200 K": 0.23, "250 K": 0.236, "300 K": 0.239, "400 K": 0.243, "500 K": 0.245, "600 K": 0.246}, "vibrational_entropy_at_300_k_j_per_k_and_mole_of_atoms": 45.4, "zero_point_energy_mev_per_atom": 21.7}, "vibrations": {"method": "Our sums over the same harmonic r²SCAN+rVV10 modes and Allen–Feldman diffusivities of our DFT code, with the cells pooled. A participation ratio is 1 where all atoms share a mode's energy equally.", "known_error": "They weren't checked against measurements. In four cells of various glasses, VASP's wavenumbers agreed within about 5 cm⁻¹ (root mean square). So small a cell describes the lowest band poorly, and overstates a localised mode's participation ratio.", "columns": ["per cent of the modes", "their mean diffusivity in mm²/s", "per cent of the conductivity at 300 K", "their mean participation ratio at Γ", "per cent of the infrared intensity at Γ, by the Born charges of cells 2, 3, 4, 5 and 6"], "by_wavenumber_per_cm": {"0 to 20": [2.9, 0.492, 12.5, 0.37, 1.0], "20 to 40": [10.3, 0.296, 26.3, 0.48, 3.6], "40 to 60": [13.5, 0.205, 23.9, 0.47, 5.4], "60 to 80": [12.9, 0.144, 16.0, 0.44, 8.7], "80 to 100": [10.5, 0.101, 9.1, 0.37, 11.7], "100 to 120": [7.2, 0.06, 3.7, 0.25, 10.7], "120 to 140": [4.7, 0.04, 1.6, 0.15, 12.2], "140 to 160": [6.5, 0.036, 2.0, 0.14, 12.1], "160 to 180": [6.8, 0.033, 1.9, 0.13, 12.3], "180 to 200": [8.4, 0.025, 1.7, 0.13, 10.4], "200 to 220": [7.2, 0.016, 0.9, 0.11, 6.2], "220 to 240": [5.2, 0.008, 0.3, 0.08, 3.1], "240 to 260": [3.2, 0.005, 0.1, 0.06, 2.0], "260 to 280": [0.6, 0.002, 0.0, 0.03, 0.7]}}, "dielectric_response": {"method": "Perturbation theory in r²SCAN+rVV10 by our DFT code, on one shifted k-point, with the ions' part from the harmonic modes at Γ. One soft mode can dominate that part in a cell, so these are medians over cells 2, 3, 4, 5 and 6.", "known_error": "These weren't checked against measurements, and defect levels in a quenched cell's gap can inflate them. In 99 chalcogenide cells the electronic constant was a median 6% above that of a method in VASP, and the static one 9%. In cells 2, 3, 4, 5 and 6, the program warned that the k-points may be too few for this response.", "electronic_dielectric_constant": 15.1, "static_dielectric_constant": 33.3, "mean_born_charges_e": {"As": 0.4, "Sb": 3.13, "Se": -2.25, "Te": -1.49}}, "run_times": ["r²SCAN+rVV10 relaxation, perturbation theory and Allen–Feldman sums in our DFT code (100 atoms): 2,672 s on 16 vCPUs (AMD EPYC).", "r²SCAN+rVV10 relaxation, perturbation theory with a field and Allen–Feldman sums in our DFT code, 5 runs (100 atoms): 1,100 to 1,312 s each on 16 vCPUs (AMD EPYC)."]}